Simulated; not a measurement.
{"formula": "LaCeTh2N4", "space_group": "P2/m", "property": "band gap", "method": {"name": "HSE06, without phonons or spin–orbit coupling", "program": "dft", "known_error": "In our tests HSE06 left no gap in two magnets that are measured to have one of about 1 eV or more."}, "notes": ["The calculation keeps the crystal's symmetry, so it could miss a gap that needs orbitals or charges to order, or atoms to pair.", "The remaining notes are on the crystal's structure and ground state.", "r²SCAN leaves the 4f electron of trivalent Ce at the Fermi level, which can make an insulator a metal. A partly filled 4f shell has several states in r²SCAN, and a calculation can end in one that is up to 0.1 eV per atom above the lowest.", "r²SCAN can give a metal moments that are too large, or that the real one lacks, and can choose the wrong order."], "caution": "The crystal's structure or ground state is in some doubt; see the notes after the results.", "values": {"band_gap_eV": 0.0, "sizes_of_the_largest_moments_within_atomic_spheres_μB": {"Ce": 0.94}}, "structure": {"cell": {"a": 6.363, "b": 3.676, "c": 6.369, "beta": 109.5}, "sites": [["La", "1a", 0, 0, 0], ["Ce", "1f", 0, 0.5, 0.5], ["Th", "1e", 0.5, 0.5, 0], ["Th", "1g", 0.5, 0, 0.5], ["N", "2m", 0.2663, 0, 0.7517], ["N", "2n", 0.2708, 0.5, 0.2604]], "relaxed_in": "r²SCAN", "starting_structure": "a calculated one from the Alexandria database"}, "ground_state": {"method": "r²SCAN", "program": "dft", "energy_above_hull_meV_per_atom": 6, "band_gap_eV": 0.0, "band_gap_with_spin_orbit_eV": 0.0, "magnetic_order": "antiferromagnetic", "kind_of_order_is_decided_in_this_method": false}, "notes_on_the_results": {"notes": ["The remaining notes are on the crystal's structure and ground state.", "The magnetic order is undecided, since the lowest states are too close to rank with confidence."]}, "run_times": {"this_property": ["HSE06 single point with band energies, 2 runs (32 atoms, 36 k-points, bands at 13 k-points, spin-polarised): 41 to 51 min each on 32 vCPUs (Intel Xeon).", "PBEsol+U single point, 2 runs (32 atoms, 6 k-points, spin-polarised): 55 s to 2.2 min each on 4 vCPUs (Intel Xeon).", "PBEsol+U search for the lowest filling of the orbitals (32 atoms, 6 k-points, spin-polarised, light settings): 2.5 min on 4 vCPUs (Intel Xeon).", "Together these used 50 vCPU-hours."]}}